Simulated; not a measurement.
{"material": "amorphous SiO₂/largely crystalline HfO₂ with an oxide layer of 75% Sc and 25% Ti", "family": "dipole layers between amorphous silica and largely crystalline hafnia", "design": {"dopant": "Ti", "codopant": "Sc", "share": 75}, "added_cations_1e14_per_cm2": {"Sc": 5.44, "Ti": 1.81}, "method": "Learned potentials made this structure. NEP89 quenched the two films, and PET-MAD relaxed them, and then, with every mass set to 25 u, melted the middle of the stack at 5000 K, held it at 3200 K for 4.5 ps, cooled it to 1400 K in 9 ps and then to 100 K, and relaxed it. r²SCAN at 500 eV (PAW, Γ point, dipole correction) then relaxed it for up to 12 steps, towards 0.12 eV/Å. Atoms tagged 0 stayed where the potentials put them, and those tagged 2 moved as one body. The undoped stacks' and crystalline oxides' values were calculated beforehand in the DFT code, with the same PAW files. A threshold shift is the vacuum step of a blank, which is the same stack with a layer of HfO₂, less this stack's.", "check_against_measurements": "This method missed its check: for six elements, differences between mean shifts were 0.32 V off, where 0.25 was allowed and predicting no change gives 0.44. That supports a large change's direction, and not its size. The other quantities are unchecked. Measured with Sc alone, in other stacks: −0.05 V for a whole film of its oxide, with fixed charge taken out (Adachi et al., ECS Transactions 11(4), 157, 2007). Measured with Ti alone, in other stacks: about +0.25 V for 1 nm of its oxide (Maeng et al., Applied Physics Letters 96, 082905, 2010).", "limits": "There is no silicon channel, gate metal or fixed charge, and the layer was put at the interface by hand. The potentials have no explicit long-range electrostatics. PET-MAD's energies favour large dipoles more than r²SCAN's do, so it probably exaggerates differences between layers. The slab's free faces can set its gap. The melt's height is fixed by an assumed volume for each oxide, which the added thickness mostly repeats.", "note": "This is one small glass. Its step scatters from glass to glass by 0.6 to 1.2 V, depending on the layer, so only the mean of many is a prediction. A state's shares are as the DFT code divides it among the atoms, and another division would give other shares.", "zero_of_the_shifts": "The blank only adds HfO₂ to HfO₂, which should shift nothing, yet its vacuum step lies 0.26 ± 0.05 V from that of the stack with no layer, for an unknown cause. So the zero of these shifts is unsure by about that much, and those from the blank were mostly more negative than the measured ones. This layer's mean shift is negative from the blank and positive from the stack with no layer, so the calculation doesn't show which way it moves a threshold.", "threshold_shift_of_all_cells_V": {"mean": -0.134, "standard_error": 0.06, "cells": 128, "mean_from_the_stack_with_no_layer": 0.131}, "r2SCAN": {"vacuum_step_hafnia_less_silica_eV": -0.275, "slab_gap_eV": 2.357, "highest_filled_state_shares": {"O": 0.95, "Si": 0.01, "Hf": 0.03, "Sc": 0.01, "Ti": 0.0}, "lowest_empty_state_shares": {"O": 0.22, "Si": 0.02, "Hf": 0.0, "Sc": 0.0, "Ti": 0.75}, "threshold_shift_V": -0.991, "largest_force_left_eV_per_angstrom": 0.331, "dopants": {"Sc": {"effective_coordination_number": 4.52, "oxygen_bond_angstrom": 2.057, "share_of_its_oxygens_on_Si": 0.56, "share_of_its_oxygens_on_Hf": 0.52}, "Ti": {"effective_coordination_number": 4.17, "oxygen_bond_angstrom": 1.856, "share_of_its_oxygens_on_Si": 0.89, "share_of_its_oxygens_on_Hf": 0.22}}, "Si_O_Si_bridges": 37, "oxygens_on_one_Si": 22, "O_O_bonds": 0}, "structure_from_the_learned_potentials": {"cell_angstrom": [10.5, 10.5, 29.0], "elements": "O O Si O O O O O O Si Si O Si Si Si O O O Si O O O Si O O O Si Si O O Si O O O Si O Si O O Si O O O O O Si O Si O Si Si O O Si Si Si O O O O O Si O O O O Si Si O O O O Hf O O Hf Hf O O Hf O O O Hf O O O O O O O O O Hf O O O Hf Hf O O Hf O Hf O O Hf O Hf O Hf O O O Hf O Hf Hf O O O O O Hf Hf O Hf Hf Hf Hf O O O O O O Hf O O O O Hf O O Sc O O O O O O Sc O O Sc Ti Sc O O O O Sc Ti O Sc", "tags": "011110111000001011111011111000010110111000100010011000110110111011010101211221211111222112112222112221111222212121111222221121121111112211222222111111111111111111111", "positions_angstrom": [[4.499, 5.243, 8.204], [1.523, 2.394, 10.14], [3.831, 3.808, 12.098], [7.473, 6.841, 13.585], [3.541, 7.037, 10.306], [5.368, 9.921, 8.034], [4.854, 4.628, 13.087], [10.198, 2.583, 12.127], [8.659, 9.025, 11.838], [0.792, 3.009, 8.854], [7.914, 2.068, 6.58], [8.447, 5.785, 8.713], [2.76, 0.124, 5.84], [0.438, 2.083, 6.07], [9.39, 4.978, 9.844], [2.792, 8.955, 5.426], [2.157, 5.547, 14.937], [10.359, 0.366, 10.786], [1.578, 5.111, 13.505], [8.821, 4.854, 11.396], [0.534, 8.356, 10.502], [0.823, 3.657, 5.685], [4.086, 8.544, 10.976], [5.972, 1.017, 10.036], [5.08, 6.767, 15.74], [6.685, 3.176, 11.362], [0.736, 1.615, 11.349], [3.788, 9.513, 8.227], [1.086, 4.467, 8.136], [6.609, 2.054, 5.575], [2.963, 7.455, 6.257], [5.928, 5.776, 10.503], [4.731, 3.863, 5.95], [4.302, 2.297, 11.766], [4.51, 5.611, 9.826], [4.02, 1.155, 5.421], [9.934, 1.142, 16.179], [6.279, 9.615, 14.537], [5.57, 8.449, 11.46], [8.201, 5.135, 7.256], [9.337, 1.757, 5.827], [6.716, 5.608, 6.687], [0.011, 4.707, 13.543], [8.079, 3.522, 7.284], [2.84, 0.066, 7.459], [6.01, 0.874, 8.449], [3.578, 4.539, 10.625], [5.057, 2.26, 6.107], [9.622, 5.495, 6.486], [9.429, 3.897, 12.665], [5.845, 1.83, 11.441], [3.342, 8.028, 7.734], [1.396, 0.926, 5.379], [5.08, 5.308, 6.675], [2.115, 10.017, 12.911], [8.309, 6.741, 15.019], [7.493, 1.018, 7.77], [1.918, 0.974, 12.257], [9.896, 0.179, 17.506], [1.676, 6.366, 6.274], [0.29, 5.784, 10.096], [5.923, 0.68, 14.24], [9.79, 3.454, 9.433], [4.261, 6.503, 5.876], [3.59, 9.568, 9.826], [8.085, 3.731, 13.529], [0.707, 5.04, 6.623], [10.12, 9.382, 11.403], [0.707, 1.94, 7.652], [2.38, 3.858, 12.842], [5.08, 1.998, 7.72], [6.244, 0.72, 12.584], [9.051, 4.648, 22.082], [8.286, 5.226, 15.595], [6.899, 7.272, 18.347], [3.8, 2.061, 23.187], [7.3, 2.062, 23.189], [1.226, 8.469, 16.398], [5.548, 6.01, 23.562], [2.276, 8.761, 18.182], [7.466, 4.196, 18.276], [3.662, 2.766, 19.172], [0.784, 2.369, 18.802], [5.448, 3.693, 18.16], [0.296, 8.784, 21.806], [9.052, 3.206, 23.611], [3.799, 8.783, 21.803], [8.921, 7.373, 19.957], [3.925, 5.069, 17.774], [3.803, 6.062, 21.603], [1.878, 6.616, 17.951], [9.356, 4.833, 19.9], [7.294, 8.782, 21.804], [9.044, 9.896, 22.089], [7.297, 6.064, 21.603], [9.045, 0.762, 23.561], [0.927, 1.606, 15.879], [0.389, 6.714, 19.576], [5.547, 9.9, 22.092], [7.304, 3.533, 21.795], [2.048, 3.203, 23.605], [8.75, 8.48, 18.211], [8.84, 1.895, 19.365], [9.449, 3.496, 18.355], [2.021, 4.956, 19.875], [0.3, 6.064, 21.602], [5.552, 4.65, 22.08], [5.548, 0.765, 23.568], [0.296, 7.307, 23.192], [5.91, 3.916, 16.137], [3.798, 7.308, 23.192], [4.166, 7.966, 18.298], [9.043, 8.452, 23.616], [3.28, 0.072, 17.552], [0.101, 0.524, 19.407], [2.185, 7.668, 20.071], [7.531, 5.886, 19.517], [0.298, 2.06, 23.185], [2.047, 6.008, 23.558], [3.802, 3.532, 21.793], [2.048, 0.761, 23.559], [0.295, 0.813, 21.602], [7.903, 7.906, 16.093], [7.22, 0.574, 19.362], [7.294, 7.307, 23.193], [0.454, 4.412, 17.274], [2.191, 3.722, 18.07], [2.047, 9.895, 22.087], [3.941, 0.826, 19.37], [3.611, 6.34, 19.416], [5.483, 10.182, 20.024], [2.104, 10.381, 19.821], [7.201, 9.801, 17.862], [9.93, 7.202, 14.772], [3.805, 0.813, 21.604], [2.047, 8.451, 23.614], [0.221, 9.084, 14.865], [0.29, 8.793, 18.867], [7.295, 0.813, 21.605], [0.3, 3.533, 21.791], [5.545, 8.454, 23.621], [2.051, 4.647, 22.08], [9.048, 6.01, 23.56], [5.55, 3.208, 23.606], [6.685, 4.967, 12.183], [9.477, 0.087, 15.016], [8.96, 2.491, 16.447], [9.725, 6.693, 17.743], [5.534, 5.065, 19.851], [3.096, 8.957, 12.204], [4.408, 1.042, 14.572], [5.919, 8.176, 16.794], [6.921, 1.788, 14.9], [0.578, 9.316, 12.783], [4.242, 5.097, 15.547], [7.57, 3.425, 15.41], [0.64, 6.28, 16.406], [1.646, 6.396, 12.46], [8.896, 9.962, 19.968], [2.124, 10.006, 14.502], [5.831, 1.768, 18.515], [6.948, 8.725, 12.841], [1.503, 6.87, 10.764], [3.229, 3.07, 16.468], [2.897, 1.188, 15.823]]}, "structure_after_r2SCAN": {"cell_angstrom": [10.5, 10.5, 29.0], "elements": "O O Si O O O O O O Si Si O Si Si Si O O O Si O O O Si O O O Si Si O O Si O O O Si O Si O O Si O O O O O Si O Si O Si Si O O Si Si Si O O O O O Si O O O O Si Si O O O O Hf O O Hf Hf O O Hf O O O Hf O O O O O O O O O Hf O O O Hf Hf O O Hf O Hf O O Hf O Hf O Hf O O O Hf O Hf Hf O O O O O Hf Hf O Hf Hf Hf Hf O O O O O O Hf O O O O Hf O O Sc O O O O O O Sc O O Sc Ti Sc O O O O Sc Ti O Sc", "tags": "011110111000001011111011111000010110111000100010011000110110111011010101211221211111222112112222112221111222212121111222221121121111112211222222111111111111111111111", "positions_angstrom": [[4.499, 5.243, 8.204], [1.464, 2.329, 10.132], [3.764, 3.745, 12.012], [7.372, 6.836, 13.386], [3.403, 7.001, 10.259], [5.368, 9.921, 8.034], [4.728, 4.635, 13.003], [10.069, 2.543, 12.034], [8.358, 9.042, 11.635], [0.792, 3.009, 8.854], [7.914, 2.068, 6.58], [8.447, 5.785, 8.713], [2.76, 0.124, 5.84], [0.438, 2.083, 6.07], [9.375, 4.965, 9.834], [2.792, 8.955, 5.426], [2.098, 5.381, 14.794], [10.168, 0.343, 10.702], [1.476, 4.971, 13.375], [8.779, 4.848, 11.366], [0.251, 8.326, 10.414], [0.823, 3.657, 5.685], [3.862, 8.5, 10.969], [5.98, 1.001, 10.03], [5.005, 6.962, 15.333], [6.589, 3.25, 11.253], [0.589, 1.548, 11.284], [3.788, 9.513, 8.227], [1.086, 4.467, 8.136], [6.609, 2.054, 5.575], [2.963, 7.455, 6.257], [5.835, 5.904, 10.502], [4.731, 3.863, 5.95], [4.273, 2.241, 11.722], [4.441, 5.625, 9.81], [4.02, 1.155, 5.421], [10.014, 1.267, 15.764], [6.183, 9.658, 14.527], [5.273, 8.484, 11.61], [8.201, 5.135, 7.256], [9.337, 1.757, 5.827], [6.716, 5.608, 6.687], [-0.081, 4.571, 13.525], [8.079, 3.522, 7.284], [2.84, 0.066, 7.459], [6.01, 0.874, 8.449], [3.574, 4.471, 10.542], [5.057, 2.26, 6.107], [9.622, 5.495, 6.486], [9.306, 3.831, 12.617], [5.838, 1.856, 11.408], [3.342, 8.028, 7.734], [1.396, 0.926, 5.379], [5.08, 5.308, 6.675], [1.776, 9.878, 12.838], [8.297, 6.758, 14.756], [7.493, 1.018, 7.77], [1.735, 0.842, 12.185], [10.059, 0.053, 16.931], [1.676, 6.366, 6.274], [0.285, 5.754, 10.063], [5.854, 0.722, 14.183], [9.777, 3.452, 9.398], [4.261, 6.503, 5.876], [3.524, 9.57, 9.811], [7.951, 3.68, 13.456], [0.707, 5.04, 6.623], [9.854, 9.366, 11.307], [0.707, 1.94, 7.652], [2.279, 3.744, 12.684], [5.08, 1.998, 7.72], [6.325, 0.795, 12.567], [8.878, 4.415, 21.724], [8.159, 5.296, 15.41], [6.798, 7.052, 17.862], [3.627, 1.828, 22.83], [7.127, 1.829, 22.832], [1.11, 8.262, 16.146], [5.376, 5.777, 23.204], [2.152, 8.591, 17.906], [7.334, 3.95, 17.779], [3.494, 2.605, 18.965], [0.646, 2.167, 18.506], [5.163, 3.468, 17.724], [0.123, 8.551, 21.448], [8.879, 2.972, 23.254], [3.626, 8.55, 21.445], [8.708, 7.144, 19.641], [3.701, 4.949, 17.392], [3.63, 5.829, 21.246], [1.738, 6.498, 17.695], [9.108, 4.616, 19.582], [7.121, 8.549, 21.446], [8.871, 9.663, 21.731], [7.124, 5.83, 21.246], [8.872, 0.529, 23.204], [1.012, 1.829, 15.659], [0.232, 6.559, 19.274], [5.374, 9.667, 21.734], [7.131, 3.3, 21.438], [1.876, 2.97, 23.247], [8.576, 8.272, 17.943], [8.72, 1.649, 18.952], [9.355, 3.32, 18.067], [1.852, 4.737, 19.514], [0.127, 5.831, 21.244], [5.379, 4.417, 21.723], [5.375, 0.532, 23.21], [0.123, 7.074, 22.834], [5.732, 4.071, 15.803], [3.625, 7.075, 22.834], [4.051, 7.786, 18.021], [8.87, 8.218, 23.258], [3.211, -0.162, 17.246], [-0.055, 0.305, 19.027], [2.019, 7.49, 19.791], [7.333, 5.653, 19.103], [0.125, 1.827, 22.828], [1.874, 5.775, 23.2], [3.629, 3.299, 21.436], [1.875, 0.528, 23.201], [0.122, 0.58, 21.245], [8.072, 8.072, 15.737], [7.047, 0.423, 19.054], [7.121, 7.074, 22.835], [0.353, 4.309, 17.054], [2.053, 3.46, 17.745], [1.874, 9.662, 21.729], [3.8, 0.668, 19.065], [3.431, 6.137, 19.089], [5.324, 9.975, 19.675], [1.948, 10.194, 19.466], [7.07, 9.658, 17.552], [9.903, 7.107, 14.441], [3.632, 0.58, 21.247], [1.874, 8.218, 23.257], [-0.12, 9.074, 14.896], [0.117, 8.643, 18.54], [7.122, 0.58, 21.248], [0.127, 3.3, 21.434], [5.372, 8.221, 23.263], [1.878, 4.414, 21.723], [8.875, 5.777, 23.202], [5.377, 2.974, 23.249], [6.598, 5.027, 12.139], [9.511, 0.37, 14.521], [8.988, 2.504, 16.142], [9.59, 6.527, 17.447], [5.374, 4.857, 19.437], [2.67, 8.782, 12.036], [4.277, 0.981, 14.257], [5.752, 8.246, 16.568], [6.725, 1.829, 14.987], [0.236, 9.242, 12.732], [4.198, 5.283, 15.238], [7.446, 3.504, 15.358], [0.539, 6.15, 16.134], [1.52, 6.29, 12.394], [8.727, 9.759, 19.596], [1.86, 9.896, 14.418], [5.658, 1.597, 18.225], [6.778, 8.768, 12.804], [1.364, 6.95, 10.766], [3.462, 2.697, 16.461], [2.863, 1.007, 15.583]]}, "run_times": ["melt and quench of 2 cells with the learned potential PET-MAD, 64 runs (165 atoms): 2,443 to 5,454 s each on 4 vCPUs (AMD EPYC, Intel Xeon).", "r²SCAN relaxation, 128 runs (165 atoms): 82 to 1,142 s each on 16 vCPUs (AMD EPYC, Intel Xeon).", "HSE06 single point, 4 runs (165 atoms): 401 to 666 s each on 16 vCPUs (AMD EPYC)."]}